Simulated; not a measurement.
{"formula": "SrInGa3", "space_group": "Cmcm", "property": "optical response and colour of a metal", "method": {"name": "r²SCAN", "program": "dft", "known_error": "In our tests on 21 metals, its reflectance near 633 nm missed the measured one by 4 percentage points in the median, but by 19 to 28 in copper, TiN and AuAl₂, and in an earlier test by 38 in VN."}, "notes": ["The spectrum is that of independent particles, without local fields or spin–orbit coupling. The free electrons' damping isn't calculated, but taken as 0.1 eV. The transitions between bands are smeared by 0.1 eV, and their lifetimes, which would smooth peaks and dips, are left out.", "A reflectance is a flat surface's at normal incidence, and the colour is that of its mirror reflection in daylight. They and ε are means over polarisations. The film is free-standing and has that mean ε, and the sunlight is AM1.5G. The sphere is far smaller than the wavelength, and a value for a range is a mean over photon energy.", "The lowest plasmon is taken as the first energy at which ε₁ rises through zero with an ε₂ under 2, or under 5 if that zero is sharp. The strongest peak of energy loss can lie far higher. Over 8 eV ε₁ often grazes zero, so the plasmon can be many eV wide, and another zero could have counted. Its energy hasn't been tested against measurement."], "structure": {"cell": {"a": 4.591, "b": 23.852, "c": 4.333}, "sites": [["Sr", "4c", 0, 0.0783, 0.25], ["In", "4c", 0, 0.799, 0.25], ["Ga", "4c", 0, 0.3702, 0.25], ["Ga", "4c", 0, 0.4754, 0.25], ["Ga", "4c", 0, 0.6875, 0.25]], "relaxed_in": "r²SCAN", "starting_structure": "a calculated one from the Alexandria database"}, "values": {"unscreened_plasma_energy_of_free_electrons_eV": 4.32, "least_unscreened_plasma_energy_over_polarisations_eV": 2.34, "polarisation_of_plasmon_and_onset": "along a", "lowest_plasmon_eV": 12.31, "interband_onset_eV": null, "reflectance_percent": {"450 nm": 57, "550 nm": 61, "633 nm": 60, "650 nm": 59}, "permittivity_at_633_nm": {"ε1": -0.43, "ε2": 29}, "interband_ε2": {"0.5 eV": 24, "0.75 eV": 28, "1 eV": 32, "1.25 eV": 29, "1.5 eV": 28, "2 eV": 28, "3 eV": 16, "5 eV": 5.5}, "plasmonic_quality_−ε1/ε2_at_633_nm": 0.01, "colour_CIELAB": {"L*": 82, "a*": -1, "b*": 3, "C*": 3}, "sunlight_absorbed_by_an_opaque_piece_percent": 39, "daylight_through_a_10_nm_film_percent": 18, "width_of_hyperbolic_range_eV": 0.0, "absorption_of_a_small_sphere_in_water_um2_per_um3": {"400 to 700 nm": 14, "700 to 1350 nm": 4.4}, "mean_interband_ε2_from_800_to_2500_nm": 29}, "ground_state": {"method": "r²SCAN", "program": "dft", "energy_above_hull_meV_per_atom": 52, "magnetic_order": "none"}, "notes_on_the_results": {"notes": ["The free electrons' plasma energy is 4.32 eV (5.0 along a, 2.3 along b and 5.0 along c). The plasmon is given for light polarised along a, where the crystal conducts best. That polarisation's ε₁ first rises through zero at 0.94 eV, but with an ε₂ of 29 that is too damped to count as a plasmon. The lowest zero that is sharp, or has little loss, is the plasmon at 12.31 eV.", "Up to 8 eV, the mean ε₂ of the transitions between bands has a local peak of 32 at 1.0 eV. For light polarised along a, the ε₂ of the transitions between bands is already over 1 at 0.3 eV, the lowest energy that is looked at, so no onset is given. A clear window, in which it stays under 1 just above the plasmon, is looked for only where the plasmon lies under 5 eV.", "At 633 nm, by axis, ε is −3.0 + 18i along a, 3.3 + 35i along b and −1.6 + 33i along c. Depending on the polarisation, it reflects 55% along a, 61% along b and 62% along c, a contrast of 7 points.", "The absorption of a small sphere of it in water has no strong, clear peak between 0.5 and 5 eV, but rises to 86 μm² per μm³ by 5 eV. The sphere's plasmon needs ε₁ near −3.5 and a small ε₂.", "From 0.32 eV to 2.09 eV, ε₁ is negative for one polarisation and positive for another. But to count as hyperbolic it has to be larger in size than ε₂ in both, and no such range is 0.05 eV wide. Within that stretch it comes nearest at 0.49 eV, where ε is −79 + 34i along a, 22 + 45i along b and −67 + 39i along c."]}, "run_times": {"this_property": ["r²SCAN single point with independent-particle optics (10 atoms, 240 k-points, 141 bands, k·p interpolation between the k-points): 4.3 min on 4 vCPUs (Intel Xeon)."]}}